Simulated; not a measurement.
{"formula": "V3MnFe2", "space_group": "P4/mmm", "property": "magnetic moments under pressure", "method": {"name": "r²SCAN, from cells of slightly less and more volume with the shape and atoms relaxed, at 0 K", "program": "dft", "known_error": "In our tests of r²SCAN on three strongly magnetic metals, the net moment's fall with pressure was within 12% of the measured one in two of them, but three times too small in YFe₂, and in 29 crystals whose d ln m/d ln V was 1 or more, another meta-GGA found no magnetic order in half, and typically differed by a factor of two in the rest."}, "notes": ["r²SCAN can give V, Cr or Mn moments that are too large, or that the real metal lacks, and may then make it far too soft. In one test, on ten metals in which a third or more of the atoms were of those elements and had at least 1 μB, three bulk moduli were 24 to 43% below the measured ones, and the rest within 18%.", "The remaining notes are on the crystal's structure and ground state.", "r²SCAN puts the magnetic metals Cr, Fe and Co too low in energy beside many of their compounds, so one that has been made can seem unstable, most of all where that element is among its competing phases.", "r²SCAN can give a metal moments that are too large, or that the real one lacks, and can choose the wrong order.", "r²SCAN's large moments on V made several metals' volumes over 5% too large in our tests."], "structure": {"cell": {"a": 2.969, "c": 8.936}, "sites": [["V", "1a", 0, 0, 0], ["V", "2g", 0, 0, 0.3297], ["Mn", "1d", 0.5, 0.5, 0.5], ["Fe", "2h", 0.5, 0.5, 0.167]], "relaxed_in": "r²SCAN", "starting_structure": "a calculated one from the Alexandria database"}, "values": {"log_moment_slope_with_log_volume": 1.57, "hydrostatic_bulk_modulus_GPa": 114}, "ground_state": {"method": "r²SCAN", "program": "dft", "energy_above_hull_meV_per_atom": 29, "magnetic_order": "ferrimagnetic"}, "notes_on_the_results": {"notes": ["With 2% less and more volume (steps of 0.02 in ln V), and the shape and atoms relaxed, in the same magnetic order, the pressure changes by +2.30 and −2.26 GPa, which is a bulk modulus of 114 GPa. Each 1% of volume changes a by 0.33% and c by 0.34%.", "The integral of the spin density's size, which is 2.47 μB per atom, changes by −3.34% when squeezed and by +2.94% when stretched, so d ln m/d ln V is 1.57. The net moment changes by −0.025 and +0.024 μB per formula unit."]}, "run_times": {"this_property": ["r²SCAN relaxation in a fixed cell, 5 runs (6 atoms, 1,152 k-points, spin-polarised): from 9 s (1 step) to 18 s (3 steps) on 16 vCPUs (Intel Xeon), summing to 72 s."]}}